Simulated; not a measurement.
{"formula": "CsU(PO4)2", "space_group": "C2/m", "property": "magnetic ordering temperature, exchange couplings and magnons", "method": {"name": "r²SCAN+U (U = 1 eV on uranium) fit to collinear orders' energies, with a classical Monte Carlo", "program": "The DFT code and UppASD 6.0.2", "known_error": "Our tests had too few crystals with such spins to give its error."}, "notes": ["These values belong to the calculated collinear order, which may well not be the real one, and another order would have others.", "The couplings are from the energies of collinear orders, with the relaxed crystal held. 10 runs were made, in cells of up to 24 atoms. The k-meshes have 24 to 36 points.", "The Curie–Weiss temperature is much rougher than an ordering temperature, and can have the wrong sign where couplings compete.", "With the same couplings, quantum spins S would have mean-field and Curie–Weiss temperatures (S + 1)/S times as large as these classical ones.", "With a U the couplings and magnons may still be too strong. Classical spins order too low, which can hide that in the temperature.", "The remaining notes are on the crystal's structure and ground state.", "The ground state's moments on uranium are the spins alone, without the orbital moments that spin–orbit coupling brings. The real moments on uranium, and their order, may be quite different, or they may vanish.", "In our tests on UO₂, CeO₂ and CeF₃, the gap in r²SCAN+U was about 1 to 3 eV too narrow (against the measured gaps in Chen and Kaltsoyannis, J. Phys. Chem. C 126, 11426, 2022; Lukens et al., Chemical Science, 2023; and Itoh et al., Journal of Luminescence, 2009).", "With spin–orbit coupling a gap in r²SCAN+U is usually too narrow, so it needn't be nearer the real one than the gap without.", "r²SCAN+U can choose the wrong magnetic order, or give one to a crystal that really has none."], "caution": "Some of these results are doubtful; see the notes after them.", "values": {"curie_temperature_K": null}, "structure": {"cell": {"a": 9.048, "b": 5.509, "c": 8.952, "beta": 93.5}, "sites": [["Cs", "2a", 0, 0, 0], ["U", "2c", 0, 0, 0.5], ["P", "4i", 0.3596, 0, 0.703], ["O", "4i", 0.2245, 0, 0.5851], ["O", "4i", 0.319, 0, 0.8605], ["O", "8j", 0.0464, 0.2735, 0.337]], "relaxed_in": "r²SCAN+U (U = 1 eV on uranium)", "starting_structure": "a calculated one from the Open Quantum Materials Database"}, "ground_state": {"method": "r²SCAN+U", "program": "dft", "energy_above_hull_meV_per_atom": 0, "magnetic_order": "ferromagnetic", "kind_of_order_is_decided_in_this_method": false}, "notes_on_the_results": {"notes": ["Because of the f moments of U, none of the figures below is given as a value.", "They are fitted to E = −Σ J e·e over pairs of unit vectors, so a positive J favours parallel spins. There are 3 couplings, out to 9.0 Å, which take in those of longer bonds. The fit misses the energies by 0.00 meV per spin, where those energies span 0.20 meV per spin. The spins are U 1.0 μB, by the orders' net moments. Spin–orbit coupling is left out, and the functional describes the f moments of U badly, so what follows may be far from the truth. One of the orders lies 0.09 meV per spin below the calculated order.", "The chief couplings in meV, each with the first atom's number of such neighbours: U–U +0.03 (4 at 5.30 Å), −0.07 (2 at 5.51 Å), 0.00 (2 at 8.95 Å).", "All of one atom's couplings add up to: U −0.04 meV.", "Cooled in UppASD, the model ends in a spiral or canted state, 0.10 meV per spin below this order. In that state the U–U pairs at 5.30 Å that are parallel in this order have a mean cosine of +0.17, and the U–U pairs at 5.51 Å that are parallel in this order have a mean cosine of −0.94.", "In a classical Monte Carlo (UppASD) the cooled state orders at 0.12 K, against 0.59 K in mean field. That state isn't the collinear order that was calculated. In one direction its order has next to no stiffness, since its layers or chains are hardly coupled or since couplings cancel, and a lone layer or chain of such spins never quite orders. So the Monte Carlo's figure is only an estimate: the temperature at which the order spreads across the finite sample that was simulated, or across one of its layers. Whether and where the real crystal orders would depend on its anisotropy and on quantum fluctuations, which are left out. The Curie–Weiss temperature is −0.16 K for these classical spins.", "The remaining notes are on the crystal's structure and ground state.", "The crystal's relaxation moved far from the starting structure.", "The magnetic order is undecided, since the lowest states are too close to rank with confidence.", "The gap depends on the order: in r²SCAN+U and on the same k-points, another state, with opposed spins and no net moment, has a gap that is 0.07 eV wider."]}, "run_times": {"this_property": ["r²SCAN+U single point, 10 runs (24 atoms, spin-polarised): from 20 s (24 k-points) to 38 s (36 k-points) on 16 vCPUs (Intel Xeon), summing to 4.5 min.", "UppASD, classical Heisenberg Monte Carlo temperature scan with the model's ground state (1 spin and 4 couplings per cell, supercells of some thousands of spins): 42 s on 16 vCPUs (AMD EPYC).", "Together these used 82 vCPU-minutes."]}}